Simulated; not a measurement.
{"formula": "Al2Si4O11", "space_group": "P-1", "property": "phonon-limited carrier mobility", "of": {"carriers": "electrons"}, "method": {"name": "An attempt at the iterated Boltzmann equation with all phonons and electron–phonon matrix elements in PBEsol at the structure given, dipoles and quadrupoles included, on bands that our own script fitted to HSE06's, without spin–orbit coupling", "program": "ABINIT 10.8.3, and our DFT code for HSE06's bands", "known_error": "In our tests it found imaginary phonons in several crystals that exist at 300 K, among them halides of silver and thallium, and cubic perovskites."}, "notes": ["The remaining notes are on the crystal's structure and ground state.", "The gap in r²SCAN+rVV10 is typically 20 to 30% too narrow, by our tests."], "caution": "Some of these results are doubtful; see the notes after them.", "structure": {"cell": {"a": 5.181, "b": 5.188, "c": 9.363, "alpha": 85.86, "beta": 79.26, "gamma": 61.36}, "sites": [["Al", "2i", 0.1879, 0.1873, -0.0002], ["Si", "2i", 0.2325, 0.5103, 0.7021], ["Si", "2i", 0.4128, 0.137, 0.2993], ["O", "1a", 0, 0, 0], ["O", "2i", 0.0612, 0.2811, 0.3687], ["O", "2i", 0.1163, 0.4895, 0.8749], ["O", "2i", 0.3998, 0.1813, 0.6319], ["O", "2i", 0.4612, 0.6431, 0.6755], ["O", "2i", 0.449, 0.0757, 0.1259]], "relaxed_in": "r²SCAN+rVV10", "starting_structure": "a measured one from the Crystallography Open Database"}, "values": {"drift_mobility_300K_cm2_per_V_s": null}, "ground_state": {"method": "r²SCAN+rVV10", "program": "our DFT code", "energy_above_hull_meV_per_atom": 55, "magnetic_order": "none"}, "notes_on_the_results": {"notes": ["No value is given, since the crystal's softest phonons come out imaginary or near zero between the wavevectors that were calculated, either because it is very soft or unstable, or because there are too few of those. PBEsol, which didn't relax this structure and has no long-range dispersion forces, may also be at fault for those phonons.", "The run's numbers follow all the same, and may be far off. Its mobility at 300 K came out at 77 cm²/(V s) as a mean over directions, with principal values of 60, 78 and 92. The imaginary phonons, which reach about 4.4i meV, are left out of the scattering. Real phonons near zero energy scatter too strongly, since nothing here stiffens them as the atoms' own motion would at 300 K.", "The electrons lie in one valley at Γ.", "Averaged over the electrons at 300 K, their conductivity mass is 0.51 mₑ as a mean over directions and their density-of-states mass 0.50 mₑ. The mobility and that conductivity mass imply that they lose their momentum every 22 fs.", "With PBEsol's gap widened by 1.81 eV to HSE06's, the electronic permittivity is 2.3 and the static one 5.1 as a mean over directions. The difference between their inverses, 0.24, and the polar phonons' energy set how strongly those of long wavelength scatter. The highest phonon has 156 meV. At shorter wavelengths the scattering keeps more of PBEsol's own screening.", "With a third as many wavevectors for the carriers, the mobility is 12% higher, so a finer mesh would probably lower it further.", "The phonon that bends the layers is hard to interpolate, and its speed wasn't corrected, so the scattering by it may be wrong."]}, "run_times": {"this_property": ["ABINIT, PBEsol search for band valleys with its ground state (17 atoms): 24 min on 32 vCPUs (AMD EPYC).", "ABINIT, PBEsol DFPT electron–phonon coupling with its ground state and iterative Boltzmann mobilities, completed despite a soft phonon (17 atoms, 18-point q-mesh, k-meshes up to 34×34×16 near the band edge): 9.9 h on 60 vCPUs (AMD EPYC)."]}}